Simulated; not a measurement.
{"formula": "ZnBeO2", "space_group": "I-42d", "property": "effective masses", "method": {"name": "r²SCAN without spin–orbit coupling or phonons, as the bare bands' conductivity masses, averaged over each edge's carriers at 300 K", "program": "The DFT code and BoltzTraP2 26.3.1", "known_error": "In our tests against HSE06 with spin–orbit coupling, r²SCAN's mean masses were 8% off for the electrons of 12 semiconductors and 13% off for the holes of nine, which were mostly too light."}, "notes": ["A carrier's mass is the harmonic mean over directions.", "The distance to the next band is the least at one k-point, among the states within 0.1 eV of the edge.", "The remaining notes are on the crystal's structure and ground state.", "The gap in r²SCAN is typically 20 to 30% too narrow, by our tests."], "structure": {"cell": {"a": 4.255, "c": 7.917}, "sites": [["Zn", "4a", 0, 0, 0], ["Be", "4b", 0, 0, 0.5], ["O", "8d", 0.312, 0.25, 0.125]], "relaxed_in": "r²SCAN", "starting_structure": "a calculated one from the Materials Project"}, "values": {"electron_mass_mₑ": 0.39, "electron_masses_by_direction_mₑ": {"in the ab plane": 0.39, "along c": 0.41}, "electron_density_of_states_mass_mₑ": 0.39, "effective_density_of_conduction_states_at_300_K_per_cm3": 6e+18, "conduction_bottom_at": "Γ", "distance_to_the_next_conduction_band_eV": 2.89, "hole_mass_mₑ": 2.0, "hole_masses_by_direction_mₑ": {"in the ab plane": 2.3, "along c": 1.5}, "hole_density_of_states_mass_mₑ": 2.2, "effective_density_of_valence_states_at_300_K_per_cm3": 8e+19, "valence_top_at": "Γ", "distance_to_the_next_valence_band_eV": 0.13}, "ground_state": {"method": "r²SCAN", "program": "dft", "energy_above_hull_meV_per_atom": 43, "magnetic_order": "none"}, "run_times": {"this_property": ["r²SCAN single point with band energies, 6 runs (8 atoms, 128 k-points): from 4 s (bands at 19 k-points) to 19 s (bands at 320 k-points) on 4 vCPUs (Intel Xeon), summing to 80 s.", "BoltzTraP2, band interpolation and Boltzmann transport (8 atoms, 4 bands, 583 irreducible k-points): 44 s on 4 vCPUs (AMD EPYC).", "Together these used 8.3 vCPU-minutes."]}}